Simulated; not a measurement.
{"case": "Sn in place of Ga at the interface of Au(001) on β-Ga₂O₃(100)", "method": "The results below are calculated by density functional theory, and not measured. Each follows the name of its functional. The learned potential PET-MAD relaxed 71 starting structures. From its lowest, undistorted sites and displacements of the best, r²SCAN in our DFT code (PAW, 500 eV, Gaussian smearing of 0.1 eV) relaxed 14 to 0.02 eV/Å on a shifted 4×4 k-mesh, and gave the listed sites' values on 8×7. The slab has a dipole correction. Its two ends are held, at the distance that PET-MAD's relaxation or else the clean cell gave, unless r²SCAN's stress across it was over 0.3 GPa and so reset that. HSE06, also in our DFT code, ran on the whole cell at r²SCAN's structures. Its value is its difference from r²SCAN on 5×5, added to r²SCAN's. Taking that on 4×4 instead moves the energies and shifts that are given by up to 0.04 eV. Band edges are the bulk crystal's in the same functional, placed in the cell by the potential at its atoms. For the lower density, only each region's lowest site, and any undistorted rival of a distorted one, were relaxed again by r²SCAN in a wider cell, with spin where they had it and values on 3×3. The meshes leave a change of under about 0.03 eV between the densities unresolved. A site has spin only where a moment is given. Nothing has spin–orbit coupling.", "check_against_measurements": "Too few measurements were found to check this method on compounds: r²SCAN missed 5 measured shifts of the barrier, all but one by hydrogen at an unknown density, by 0.06 eV (root mean square), against 0.14 eV for guessing no change. At contacts on Si and Ge the same method failed its checks of both segregation energies and shifts. No measurement tested a segregation or partition energy at a contact on a compound, which site is lowest, the barriers themselves, or any value in HSE06 or at the lower density.", "numerical_checks": "In 24 cases at contacts, r²SCAN single points in VASP came within 0.08 eV of our DFT code's for one segregation energy each and any shift, and a finer k-mesh moved those by up to 0.04 eV. A longer search found no lower site for that energy but for a form of Se in Si that only a dense sheet can take. A slab thinner by a fifth moved four dopants' energies at one contact by up to 0.07 eV from the semiconductor's interior and 0.13 eV from the metal's.", "limits": "This is one ordered interface at 0 K, with one dopant atom in each cell. It has no steps, dislocations, vacancies, clusters or second phases, which can dominate a real sample, and nothing tests whether so much of the dopant would dissolve.", "interface": "Calculated figures here are r²SCAN's, unless another method is named. Au (fcc, space group Fm-3m, with a = 4.12 Å before straining) is laid with its (001) face on β-Ga₂O₃(100), and its [1 1 0] direction along the semiconductor's [0 1 0]. The semiconductor has r²SCAN's own lattice, and the contact is strained to fit it, by +4.2% along that direction and −0.4% across it. This orientation was picked because it fits a small cell, and needn't be the one in which a real film grows. The oxide ends in its (100)B cleavage, between layers of GaO₆ octahedra. The β-Ga₂O₃ ends in a plane of 4 O and 2 Ga. The next plane has 4 Au, and the one over it 4 Au. The two crystals' nearest atoms are 2.77 Å apart. The slab has 22 Å of the semiconductor under 14 Å of the contact. The contact's far face is held on the strained crystal's sites, and is bare. The semiconductor's far face is bare too. The learned potential PET-MAD searched over where the contact begins and how the two lie, with single atoms of Au added or removed, and r²SCAN relaxed 8 of its lowest structures. The lowest of those was taken. Short anneals with that potential then found no lower arrangement of the same atoms. The search may have missed a lower structure, and kept only abrupt ones, so any mixing or further reaction of the two crystals is left out. The structure wasn't compared with a measured one.", "definitions": "The segregation energy is that of the cell with Sn on the lowest site found at the interface, less that with it on the lowest found in one side's interior, both in place of Ga. It is negative where the dopant prefers the interface, which reaches from about 4.7 Å under the boundary to 4.4 Å over it. The boundary is the height at which β-Ga₂O₃, below, meets Au. The energies in sites count from that lowest site at the interface. Every cell is neutral and has one dopant, so in an interior too the dopants form a sheet. Its carriers can pass to the other side, 1 to 2 nm away, so that reference isn't a bulk crystal's at a set Fermi level. The shift is the doped cell's barrier for electrons less the clean cell's, from the electrostatic potential at the deep atoms of each side, so that it includes any band bending in the first 1 to 2 nm. The barrier for holes changes by as much the other way. A barrier lies between the Fermi level and a band edge of bulk β-Ga₂O₃, and is negative where the Fermi level is in that band. It wasn't tried in place of O or Au or as an interstitial, where it may lie lower.", "warnings": ["Some of these results are doubtful; see the notes after them."], "dopant_density_in_1e14_per_cm2": 2.83, "segregation_energy_eV": {"from the interior of β-Ga₂O₃": {"r2SCAN": -1.57, "HSE06": -1.64}}, "electron_barrier_shift_eV": {"r2SCAN": 0.4, "HSE06": 0.48}, "lowest_site_at_the_interface": {"relaxed_in": "r2SCAN", "place": "the first atomic layer of β-Ga₂O₃", "sort": "in place of Ga", "height_over_the_boundary_A": -1.0, "neighbours": "5 O at 2.11 to 2.31 Å, 2 Au at 2.74 to 3.23 Å and 2 Ga at 3.09 to 3.11 Å", "replaces_atom": 67, "moved_off_that_site_A": 0.6}, "barriers_eV": {"r2SCAN": {"clean": {"for electrons": 0.17, "for holes": 2.86}, "doped": {"for electrons": 0.57, "for holes": 2.46}}, "HSE06": {"clean": {"for electrons": 0.49, "for holes": 3.69}, "doped": {"for electrons": 0.97, "for holes": 3.21}}}, "at_a_lower_density_in_r2SCAN": {"dopant_density_in_1e14_per_cm2": 0.71, "segregation_energy_eV": {"from the interior of β-Ga₂O₃": -1.27}, "electron_barrier_shift_eV": 0.14, "neighbours_at_the_interface": "5 O at 2.16 to 2.30 Å and 2 Au at 2.88 to 2.99 Å"}, "sites": [{"relaxed_in": "r2SCAN", "place": "the interior of β-Ga₂O₃", "sort": "in place of Ga", "height_over_the_boundary_A": -11.2, "neighbours": "6 O at 2.03 to 2.11 Å", "replaces_atom": 42, "counts_as_the_interface": false, "energy_eV": {"r2SCAN": 1.57, "HSE06": 1.64}, "raises_the_upper_ends_levels_against_the_lowers_by_eV": {"r2SCAN": 0.54}}, {"relaxed_in": "r2SCAN", "place": "the sixth atomic layer of β-Ga₂O₃", "sort": "in place of Ga", "height_over_the_boundary_A": -7.4, "neighbours": "6 O at 2.03 to 2.10 Å", "replaces_atom": 47, "counts_as_the_interface": false, "energy_eV": {"r2SCAN": 1.5}, "raises_the_upper_ends_levels_against_the_lowers_by_eV": {"r2SCAN": 0.39}}, {"relaxed_in": "r2SCAN", "place": "the fourth atomic layer of β-Ga₂O₃", "sort": "in place of Ga", "height_over_the_boundary_A": -4.2, "neighbours": "4 O at 1.91 to 2.01 Å", "replaces_atom": 61, "counts_as_the_interface": true, "energy_eV": {"r2SCAN": 2.21, "HSE06": 2.43}, "electron_barrier_shift_eV": {"r2SCAN": -0.36, "HSE06": -0.61}}, {"relaxed_in": "r2SCAN", "place": "the first atomic layer of β-Ga₂O₃", "sort": "in place of Ga", "height_over_the_boundary_A": -1.0, "neighbours": "5 O at 2.11 to 2.31 Å, 2 Au at 2.74 to 3.23 Å and 2 Ga at 3.09 to 3.11 Å", "replaces_atom": 67, "moved_off_that_site_A": 0.6, "counts_as_the_interface": true, "energy_eV": {"r2SCAN": 0.0, "HSE06": 0.0}, "electron_barrier_shift_eV": {"r2SCAN": 0.4, "HSE06": 0.48}}], "change_in_an_electrons_potential_energy": {"about": "In r²SCAN, with the dopant on that lowest site: the median over the other atoms in slices of 4 Å, against the deep atoms of β-Ga₂O₃.", "height_over_the_boundary_A": [-22, -18, -14, -10, -6, -2, 2, 6, 10, 14], "eV": [0.0, 0.0, 0.0, 0.01, 0.03, -0.13, -0.43, -0.4, -0.4, -0.4]}, "structures": {"about": "Cartesian positions in Å, both relaxed in r²SCAN. The doped one has the lowest site at the interface, and began from PET-MAD's relaxed structure. Atoms count from 1.", "cell": [[-6.0771, 0.0, 0.0], [-3.0385, -5.8078, 0.0], [0.0, 0.0, 51.5767]], "boundary_z": 29.75, "held_atoms": [1, 2, 3, 4, 5, 15, 21, 22, 23, 24, 25, 35, 99, 100, 103, 104, 107, 108, 111, 112], "clean": ["Ga -4.551 -5.758 7.304", "Ga -3.031 -2.862 6.695", "O -4.551 -1.605 6.446", "O -4.551 -4.112 6.426", "O -3.031 -5.745 8.366", "Ga -1.512 -2.852 9.606", "Ga -6.070 -1.423 13.321", "Ga -6.070 -0.034 10.320", "Ga -7.589 -4.256 12.531", "O -4.551 -1.232 10.441", "O -3.031 -3.035 12.441", "O -7.589 -4.463 10.524", "O -3.031 -5.638 12.351", "O -4.551 -1.383 14.358", "O -3.031 -2.885 8.588", "Ga -6.070 -4.334 15.493", "Ga -4.551 -1.515 16.293", "O -3.031 -2.723 16.366", "O -3.031 -0.115 16.470", "O -7.589 -4.374 14.460", "Ga -7.589 -5.758 7.304", "Ga -6.070 -2.861 6.695", "O -1.512 -1.605 6.446", "O -7.589 -4.112 6.426", "O -6.070 -5.745 8.366", "Ga -4.550 -2.852 9.606", "Ga -3.031 -1.423 13.321", "Ga -3.031 -0.034 10.319", "Ga -4.551 -4.256 12.531", "O -1.512 -1.232 10.441", "O -6.070 -3.035 12.441", "O -4.551 -4.463 10.524", "O -6.070 -5.638 12.351", "O -1.512 -1.383 14.358", "O -6.070 -2.885 8.588", "Ga -3.031 -4.334 15.493", "Ga -1.512 -1.515 16.293", "O -6.070 -2.723 16.366", "O -6.070 -0.115 16.470", "O -4.551 -4.374 14.460", "Ga -4.551 -2.887 19.275", "Ga -6.070 -5.708 18.473", "O -7.589 -4.498 18.401", "O -4.551 -1.300 18.295", "O -3.032 -2.847 20.308", "Ga -4.551 -5.799 21.443", "Ga -3.032 -2.970 22.239", "O -7.589 -4.187 22.322", "O -1.512 -1.582 22.418", "O -3.032 -0.032 20.407", "Ga -1.512 -2.887 19.275", "Ga -3.032 -5.708 18.473", "O -4.551 -4.498 18.401", "O -1.512 -1.300 18.296", "O -6.070 -2.847 20.308", "Ga -7.589 -5.799 21.443", "Ga -6.070 -2.970 22.239", "O -4.551 -4.187 22.322", "O -4.551 -1.582 22.418", "O -6.070 -0.032 20.407", "Ga -3.031 -4.364 25.184", "Ga -1.512 -1.374 24.440", "O -3.032 -0.173 24.335", "O -3.032 -2.760 24.247", "O -7.589 -4.332 26.208", "Ga -6.070 -1.461 27.446", "Ga -7.590 -4.358 28.115", "O -6.070 -5.621 28.319", "O -6.070 -3.098 28.342", "O -1.513 -1.475 26.392", "Au -7.518 -4.353 33.089", "Au -9.039 -5.806 35.085", "Au -1.443 -1.451 37.083", "Au -4.479 -1.449 33.080", "Au -6.000 -2.901 35.086", "Au -7.520 -4.355 37.087", "Au -9.034 -5.802 31.125", "Au -5.995 -2.901 31.126", "Ga -6.070 -4.364 25.184", "Ga -4.551 -1.374 24.440", "O -6.070 -0.173 24.335", "O -6.070 -2.760 24.247", "O -4.551 -4.332 26.208", "Ga -3.032 -1.461 27.446", "Ga -4.551 -4.358 28.115", "O -3.032 -5.621 28.319", "O -3.032 -3.098 28.342", "O -4.551 -1.475 26.392", "Au -4.480 -4.353 33.089", "Au -6.000 -5.806 35.085", "Au -4.481 -1.451 37.083", "Au -1.441 -1.449 33.080", "Au -2.962 -2.901 35.086", "Au -4.481 -4.355 37.087", "Au -5.995 -5.802 31.125", "Au -2.957 -2.901 31.126", "Au -2.962 -0.001 39.084", "Au -4.481 -1.453 41.087", "Au -6.002 -2.907 43.080", "Au -7.528 -4.367 45.077", "Au -6.000 -0.001 39.084", "Au -1.443 -1.453 41.087", "Au -2.963 -2.907 43.080", "Au -4.490 -4.367 45.077", "Au -6.000 -2.902 39.085", "Au -7.520 -4.357 41.084", "Au -6.002 -0.003 43.080", "Au -1.451 -1.464 45.077", "Au -2.962 -2.902 39.085", "Au -4.481 -4.357 41.084", "Au -2.963 -0.003 43.080", "Au -4.490 -1.464 45.077"], "doped": ["Ga -4.551 -5.758 7.246", "Ga -3.031 -2.862 6.637", "O -4.551 -1.605 6.388", "O -4.551 -4.112 6.368", "O -3.031 -5.745 8.308", "Ga -1.513 -2.869 9.549", "Ga -6.138 -1.451 13.260", "Ga -6.091 -0.052 10.260", "Ga -7.643 -4.283 12.473", "O -4.568 -1.249 10.383", "O -3.089 -3.063 12.382", "O -7.619 -4.481 10.465", "O -3.076 -5.664 12.292", "O -4.620 -1.422 14.298", "O -3.031 -2.885 8.530", "Ga -6.147 -4.388 15.433", "Ga -4.642 -1.570 16.231", "O -3.120 -2.776 16.304", "O -3.132 -0.169 16.410", "O -7.665 -4.417 14.400", "Ga -7.589 -5.758 7.246", "Ga -6.070 -2.861 6.637", "O -1.512 -1.605 6.388", "O -7.589 -4.112 6.368", "O -6.070 -5.745 8.308", "Ga -4.552 -2.869 9.549", "Ga -3.100 -1.451 13.260", "Ga -3.052 -0.052 10.260", "Ga -4.605 -4.283 12.473", "O -1.530 -1.248 10.383", "O -6.127 -3.063 12.382", "O -4.580 -4.481 10.465", "O -6.115 -5.664 12.292", "O -1.582 -1.422 14.298", "O -6.070 -2.885 8.530", "Ga -3.109 -4.388 15.434", "Ga -1.603 -1.570 16.231", "O -6.158 -2.776 16.304", "O -6.171 -0.169 16.410", "O -4.627 -4.417 14.400", "Ga -4.690 -2.951 19.217", "Ga -6.196 -5.770 18.410", "O -7.718 -4.562 18.340", "O -4.666 -1.364 18.234", "O -3.172 -2.921 20.252", "Ga -4.699 -5.887 21.372", "Ga -3.193 -3.075 22.186", "O -7.747 -4.280 22.252", "O -1.684 -1.665 22.356", "O -3.180 -0.114 20.341", "Ga -1.653 -2.952 19.216", "Ga -3.156 -5.771 18.411", "O -4.679 -4.563 18.343", "O -1.628 -1.363 18.234", "O -6.212 -2.920 20.250", "Ga -7.737 -5.893 21.379", "Ga -6.233 -3.071 22.181", "O -4.711 -4.279 22.249", "O -4.722 -1.675 22.359", "O -6.215 -0.114 20.342", "Ga -3.190 -4.453 25.182", "Ga -1.709 -1.448 24.351", "O -3.244 -0.258 24.288", "O -3.206 -2.866 24.189", "O -7.790 -4.438 26.285", "Ga -6.299 -1.602 27.323", "Sn -7.835 -4.500 28.590", "O -6.198 -5.789 28.263", "O -6.210 -3.163 28.340", "O -1.736 -1.621 26.290", "Au -7.152 -4.123 33.121", "Au -8.752 -5.625 35.072", "Au -1.232 -1.317 37.080", "Au -4.131 -1.246 33.078", "Au -5.719 -2.717 35.100", "Au -7.308 -4.226 37.086", "Au -8.536 -5.512 31.040", "Au -5.582 -2.666 31.116", "Ga -6.328 -4.453 25.161", "Ga -4.748 -1.474 24.360", "O -6.257 -0.254 24.296", "O -6.269 -2.860 24.185", "O -4.767 -4.417 26.117", "Ga -3.250 -1.580 27.328", "Ga -4.784 -4.474 27.984", "O -3.376 -5.792 28.199", "O -3.359 -3.160 28.291", "O -4.771 -1.584 26.305", "Au -4.128 -4.145 33.082", "Au -5.712 -5.647 35.082", "Au -4.267 -1.318 37.082", "Au -1.040 -1.205 33.035", "Au -2.675 -2.728 35.077", "Au -4.271 -4.227 37.079", "Au -5.581 -5.575 31.129", "Au -2.555 -2.647 31.116", "Au -2.822 0.083 39.088", "Au -4.418 -1.408 41.084", "Au -6.002 -2.907 43.080", "Au -7.528 -4.367 45.077", "Au -5.864 0.086 39.080", "Au -1.373 -1.416 41.080", "Au -2.963 -2.907 43.080", "Au -4.490 -4.367 45.077", "Au -5.858 -2.821 39.079", "Au -7.454 -4.314 41.078", "Au -6.002 -0.003 43.080", "Au -1.451 -1.464 45.077", "Au -2.827 -2.816 39.083", "Au -4.414 -4.316 41.086", "Au -2.963 -0.003 43.080", "Au -4.490 -1.464 45.077"]}, "notes_on_the_results": {"warnings": ["On some of the other sites r²SCAN's Fermi level reaches a band edge, which limits their shifts.", "In r²SCAN the segregation energy from β-Ga₂O₃ changes by +0.30 eV at the lower density, so the main value isn't a lone dopant's."]}, "run_times": ["r²SCAN relaxation in our DFT code, 27 runs (112 atoms): 180 to 659 s each on 16 vCPUs (AMD EPYC).", "search of the dopant's sites with the learned potential PET-MAD (112 atoms): 246 s on 16 vCPUs (AMD EPYC).", "r²SCAN single point in our DFT code, 16 runs (112 atoms): 143 to 550 s each on 16 vCPUs (AMD EPYC).", "HSE06 single point in our DFT code, 4 runs (112 atoms): 428 to 683 s each on 60 vCPUs (Intel Xeon).", "HSE06 single point in our DFT code, 4 runs (112 atoms): 272 to 334 s each on 32 vCPUs (AMD EPYC).", "r²SCAN relaxation in our DFT code, 2 runs (448 atoms): 369 to 1,530 s each on 32 vCPUs (AMD EPYC).", "run in our DFT code that needed a larger machine (448 atoms): 2,514 s on 32 vCPUs (AMD EPYC).", "r²SCAN relaxation in our DFT code (448 atoms): 1,283 s on 60 vCPUs (Intel Xeon).", "r²SCAN single point in our DFT code, 3 runs (448 atoms): 421 to 1,471 s each on 32 vCPUs (AMD EPYC).", "r²SCAN band edges of a bulk crystal in our DFT code, 2 runs (10 atoms): 10 to 37 s each on 16 vCPUs (AMD EPYC).", "HSE06 band edges of a bulk crystal in our DFT code (10 atoms): 34 s on 16 vCPUs (AMD EPYC)."]}